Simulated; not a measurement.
{"formula": "NaMgGa(SO4)3", "space_group": "R3c", "property": "band gap", "method": {"name": "HSE06, without phonons or spin–orbit coupling, but for the values that name the coupling", "program": "dft", "known_error": "In our tests on crystals other than halides to which it gave 4 to 6 eV, HSE06 missed 14 measured band gaps by 0.4 eV on average, nearly always too narrow, and 28 edges of absorption by as much, either way."}, "values": {"band_gap_eV": 5.86, "gap_type": "direct", "valence_top_at": "Γ", "conduction_bottom_at": "Γ", "least_direct_gap_eV": 5.86, "band_gap_with_spin_orbit_eV": 5.86}, "structure": {"cell": {"a": 8.488, "c": 21.63}, "sites": [["Na", "6a", 0, 0, 0.0008], ["Mg", "6a", 0, 0, 0.1436], ["Ga", "6a", 0, 0, 0.3511], ["S", "18b", 0.0447, 0.3698, 0.4148], ["O", "18b", 0.0053, 0.199, 0.6932], ["O", "18b", 0.0325, 0.1882, 0.4131], ["O", "18b", 0.1487, 0.4565, 0.4723], ["O", "18b", 0.1499, 0.4719, 0.7515]], "relaxed_in": "r²SCAN", "starting_structure": "a calculated one from the Materials Project"}, "ground_state": {"method": "r²SCAN", "program": "dft", "energy_above_hull_meV_per_atom": 2, "band_gap_eV": 4.59, "magnetic_order": "none"}, "notes_on_the_results": {"notes": ["Spin–orbit coupling doesn't change the gap in r²SCAN on this structure, and so is taken not to change HSE06's."]}, "run_times": {"this_property": ["HSE06 single point with band energies (36 atoms, 16 k-points, bands at 2 k-points): 56 s on 16 vCPUs (Intel Xeon).", "r²SCAN+SOC single point with band energies (36 atoms, 3×3×3 k-mesh, with a search for the band edges over many further k-points): 94 s on 16 vCPUs (Intel Xeon).", "Together these used 40 vCPU-minutes.", "Of these, the runs added for a study of the band edges with spin–orbit coupling (methods run: r²SCAN+SOC) used 25 vCPU-minutes.", "A calculation may also rest on runs that weren't added for it."]}}